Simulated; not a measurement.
{"formula": "SrMgPdZn2", "space_group": "Imm2", "property": "Bader charges", "method": {"name": "r²SCAN, with Bader's analysis of the density", "program": "our DFT code", "known_error": "In our tests on over 100 crystals, our DFT code's and VASP's mean charges of an element differed by 0.01 e in the median, and by about 0.3 e at most, in perchlorates, where our DFT code's match a calculation with all the electrons."}, "notes": ["Sites are numbered by element in the order of the structure's list, and are given only where an element's atoms differ by 0.05 e or more.", "A Bader charge is not an oxidation state: in a salt it's usually smaller, and in an alloy it also counts how the atoms share the space.", "Our own script averages the atoms' charges, and gives any maximum of the density on a bond between two like atoms of a non-metal or metalloid to those atoms.", "Electrons between the atoms, as in an electride, count as an atom's unless the density has a maximum there."], "structure": {"cell": {"a": 4.236, "b": 4.312, "c": 11.665}, "sites": [["Sr", "2a", 0, 0, 0], ["Mg", "2b", 0, 0.5, 0.2423], ["Pd", "2a", 0, 0, 0.6074], ["Zn", "2a", 0, 0, 0.3874], ["Zn", "2b", 0, 0.5, 0.7419]], "relaxed_in": "r²SCAN", "starting_structure": "a calculated one from the Alexandria database"}, "values": {"mean_charges_e": {"Sr": 1.37, "Mg": 1.42, "Pd": -1.53, "Zn": -0.63}, "charges_of_unlike_sites_e": {"Zn1": -0.89, "Zn2": -0.36}, "mean_basin_volumes_Å3": {"Sr": 19.6, "Mg": 7.9, "Pd": 30.4, "Zn": 24.4}}, "ground_state": {"method": "r²SCAN", "program": "our DFT code", "energy_above_hull_meV_per_atom": 40, "magnetic_order": "none"}, "run_times": {"this_property": ["Our DFT code, r²SCAN single point with Bader charges (5 atoms, 864 k-points): 37 s on 4 vCPUs (Intel Xeon)."]}}